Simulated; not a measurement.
{"series": "Ru(Me-amd)2* (Me-amd is N,N'-dimethylacetamidinate, C4H9N2), on the clean faces of conductors", "what_changes": "the face", "about": "These values are gathered from the members' own records, and the series may have further members that aren't given here. A pair of members is compared in the methods that have both. The methods disagree on it if two put it in opposite orders, each by more than any stated margin, and it's otherwise too close to tell if one is within that margin. Signs are counted likewise. A percentage is null where the mean size is within the margin. Agreement between methods doesn't show that they're right.", "quantities": [{"quantity": "the energy of Ru(solid) + 8 CH4(g) + 4 NH3(g) → Ru(Me-amd)2* + 13 H2(g), in eV", "methods_and_checks": ["Plane-wave PAW DFT. rev-vdW-DF2 made the structures and vibrations, from starts that learned potentials proposed, and r²SCAN+rVV10, optB88-vdW and RPBE are single points on those structures. optB88-vdW is close kin to rev-vdW-DF2, so their agreement shows little, and RPBE has no dispersion, so it binds large fragments too weakly. A star marks what is adsorbed. Each fragment is alone in its cell on a clean face, where a film that grows is crowded and rough. Energies are electronic, with no zero-point energy unless they say so. Against 9 binding energies of H, O and small molecules on Ru, Rh and Ir, derived from measurements, the mean absolute error was 0.33 eV (29% of the mean size) in rev-vdW-DF2, 0.49 (43%) in r²SCAN+rVV10, 0.33 (29%) in optB88-vdW and 0.29 (25%) in RPBE. In rev-vdW-DF2, all of them were too strong. RPBE's error is mostly that of NH₃ and two alkanes, which it binds too weakly or not at all. In rev-vdW-DF2, 7 differences between them of over 0.2 eV (0.61 on average) were 25% off, and 100% had the right sign. So rev-vdW-DF2 missed our pass mark (0.2 eV and 25%, with differences under 50% off and 85% right in sign). Trends between faces are barely tested. No measured case had a halogen, a precursor or a large ligand, or was on Mo or a compound. In all 26 whole reactions that were checked against tabulated enthalpies (of metal halides, carbonyls and RuO₄), all four methods put the way from the gaseous precursor to the film too far uphill, by a mean 1.6 to 1.9 eV a molecule (47% to 57% of the mean size). Their spread doesn't show this error, and how it's shared among the steps is unknown."], "members": [{"member": "CsCl-type RuSi(110)", "rev-vdW-DF2": 7.12, "r²SCAN+rVV10": 8.05, "optB88-vdW": 6.86, "RPBE": 11.64}, {"member": "Ru(0001)", "rev-vdW-DF2": 6.48, "r²SCAN+rVV10": 7.28, "optB88-vdW": 6.36, "RPBE": 11.73}, {"member": "Ru(10-11)", "rev-vdW-DF2": 5.11, "r²SCAN+rVV10": 5.82, "optB88-vdW": 5.03, "RPBE": 10.34}, {"member": "Ru(10-15)", "rev-vdW-DF2": 4.8, "r²SCAN+rVV10": 5.59, "optB88-vdW": 4.61, "RPBE": 9.38}, {"member": "RuAl(100)", "rev-vdW-DF2": 6.56, "r²SCAN+rVV10": 7.71, "optB88-vdW": 6.21, "RPBE": 10.43}, {"member": "RuAl(110)", "rev-vdW-DF2": 6.4, "r²SCAN+rVV10": 7.29, "optB88-vdW": 6.25, "RPBE": 10.99}], "agreement": {"margin": 0.05, "all methods but RPBE": {"on_each_member's_sign": {"agree": 6, "disagree": 0}, "on_each_pair's_order": {"agree": 12, "disagree": 1, "too_close_to_tell": 2}}, "all methods": {"on_each_member's_sign": {"agree": 6, "disagree": 0}, "on_each_pair's_order": {"agree": 11, "disagree": 3, "too_close_to_tell": 1}}, "r²SCAN+rVV10 against rev-vdW-DF2": {"on_each_member's_sign": {"agree": 6, "disagree": 0}, "on_each_pair's_order": {"agree": 14, "disagree": 0, "too_close_to_tell": 1}, "mean_difference": 0.878, "mean_absolute_difference_as_percent_of_the_mean_size": 14.5, "mean_absolute_difference_in_changes_between_members_as_percent_of_their_mean_size": 16.9}, "optB88-vdW against rev-vdW-DF2": {"on_each_member's_sign": {"agree": 6, "disagree": 0}, "on_each_pair's_order": {"agree": 13, "disagree": 1, "too_close_to_tell": 1}, "mean_difference": -0.192, "mean_absolute_difference_as_percent_of_the_mean_size": 3.2, "mean_absolute_difference_in_changes_between_members_as_percent_of_their_mean_size": 11.3}, "RPBE against rev-vdW-DF2": {"on_each_member's_sign": {"agree": 6, "disagree": 0}, "on_each_pair's_order": {"agree": 12, "disagree": 3}, "mean_difference": 4.67, "mean_absolute_difference_as_percent_of_the_mean_size": 76.9, "mean_absolute_difference_in_changes_between_members_as_percent_of_their_mean_size": 56.4}}}]}